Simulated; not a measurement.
{"formula": "C31H34Co3O6P3", "space_group": "P1", "property": "refractive index and optical absorption", "method": {"name": "r²SCAN+rVV10 by independent particles, moved to HSE06's gap, without excitons, local fields, phonons or spin–orbit coupling", "program": "dft", "known_error": "In our tests on three crystals of molecules or rare-gas atoms the refractive index was 6 to 9% too high, partly because their relaxed cells are denser than the measured ones."}, "notes": ["The onsets rest on HSE06's gap, which is too narrow in such crystals, and leave out excitons, which lower a real edge and so take back much of that error, or reverse it. In our two tests, that gap lay 0.3 and 0.4 eV above the measured edge of absorption.", "Coordinates of k are in the reciprocal axes of the conventional cell.", "The remaining notes are on the crystal's structure and ground state.", "In a crystal of molecules, the gap in r²SCAN+rVV10 was typically 35 to 45% narrower than by G₀W₀ in our tests."], "caution": "Some of these results are doubtful; see the notes after them.", "structure": {"cell": {"a": 9.81, "b": 10.08, "c": 10.166, "alpha": 113.28, "beta": 114.48, "gamma": 95.73}, "sites": [["Co", "1a", 0.0081, 0.0091, 0.002], ["Co", "1a", 0.0593, 0.8212, 0.0933], ["Co", "1a", 0.9051, 0.978, 0.1708], ["H", "1a", 0.0081, 0.377, 0.7435], ["H", "1a", 0.0306, 0.3689, 0.016], ["H", "1a", 0.0365, 0.5242, 0.1829], ["H", "1a", 0.0867, 0.1605, 0.7758], ["H", "1a", 0.1352, 0.9894, 0.7338], ["H", "1a", 0.1772, 0.5429, 0.8689], ["H", "1a", 0.1985, 0.5359, 0.1474], ["H", "1a", 0.1976, 0.6983, 0.4394], ["H", "1a", 0.2697, 0.5132, 0.5403], ["H", "1a", 0.3341, 0.9734, 0.627], ["H", "1a", 0.3352, 0.2253, 0.5956], ["H", "1a", 0.4262, 0.5201, 0.3351], ["H", "1a", 0.4611, 0.2945, 0.4545], ["H", "1a", 0.4719, 0.6047, 0.827], ["H", "1a", 0.4785, 0.7454, 0.1201], ["H", "1a", 0.4828, 0.0406, 0.1727], ["H", "1a", 0.5348, 0.0668, 0.9165], ["H", "1a", 0.4912, 0.318, 0.8971], ["H", "1a", 0.5683, 0.366, 0.219], ["H", "1a", 0.5675, 0.7792, 0.5664], ["H", "1a", 0.6252, 0.6647, 0.0935], ["H", "1a", 0.6483, 0.1685, 0.2062], ["H", "1a", 0.6566, 0.0326, 0.72], ["H", "1a", 0.6738, 0.8108, 0.2884], ["H", "1a", 0.6724, 0.1037, 0.3496], ["H", "1a", 0.7027, 0.0383, 0.5705], ["H", "1a", 0.7389, 0.45, 0.6101], ["H", "1a", 0.7577, 0.7513, 0.8472], ["H", "1a", 0.7705, 0.4709, 0.0536], ["H", "1a", 0.8086, 0.188, 0.779], ["H", "1a", 0.8592, 0.4696, 0.3462], ["H", "1a", 0.9822, 0.003, 0.5715], ["H", "1a", 1.0029, 0.7296, 0.5789], ["H", "1a", 1.0042, 0.5394, 0.7143], ["C", "1a", 0.0383, 0.0366, 0.7025], ["C", "1a", 0.0485, 0.501, 0.8058], ["C", "1a", 0.0702, 0.4927, 0.0879], ["C", "1a", 0.1299, 0.8696, 0.9665], ["C", "1a", 0.1736, 0.1618, 0.0875], ["C", "1a", 0.252, 0.8613, 0.246], ["C", "1a", 0.2874, 0.7376, 0.5655], ["C", "1a", 0.3274, 0.6347, 0.6224], ["C", "1a", 0.3634, 0.8929, 0.6718], ["C", "1a", 0.4417, 0.6868, 0.7852], ["C", "1a", 0.4769, 0.9453, 0.8349], ["C", "1a", 0.4581, 0.2941, 0.6649], ["C", "1a", 0.5158, 0.8426, 0.8937], ["C", "1a", 0.5287, 0.3328, 0.5857], ["C", "1a", 0.5521, 0.5665, 0.3874], ["C", "1a", 0.5457, 0.3461, 0.8338], ["C", "1a", 0.6033, 0.7691, 0.1559], ["C", "1a", 0.6097, 0.0711, 0.2187], ["C", "1a", 0.6328, 0.4793, 0.3233], ["C", "1a", 0.6327, 0.7128, 0.5191], ["C", "1a", 0.6864, 0.4209, 0.6742], ["C", "1a", 0.7038, 0.4337, 0.9226], ["C", "1a", 0.7521, 0.0654, 0.6994], ["C", "1a", 0.7765, 0.4703, 0.8432], ["C", "1a", 0.7955, 0.5378, 0.3946], ["C", "1a", 0.7953, 0.7744, 0.5879], ["C", "1a", 0.8644, 0.8364, 0.9586], ["C", "1a", 0.8766, 0.6846, 0.5267], ["C", "1a", 0.8942, 0.1228, 0.0861], ["C", "1a", 0.973, 0.8343, 0.2369], ["C", "1a", 0.9905, 0.1309, 0.3699], ["P", "1a", 0.6632, 0.9128, 0.108], ["P", "1a", 0.8973, 0.9698, 0.7533], ["P", "1a", 0.9858, 0.5784, 0.9577], ["O", "1a", 0.0437, 0.2377, 0.4973], ["O", "1a", 0.2072, 0.8409, 0.9033], ["O", "1a", 0.2865, 0.2545, 0.1336], ["O", "1a", 0.3798, 0.8864, 0.3441], ["O", "1a", 0.8461, 0.2264, 0.0955], ["O", "1a", 0.971, 0.7817, 0.3207]], "relaxed_in": "r²SCAN+rVV10", "starting_structure": "a measured one from the Crystallography Open Database"}, "values": {"refractive_index_at_long_wavelengths": 1.87, "electronic_permittivity": 3.51, "refractive_index_at_589_nm": 1.95, "refractive_index_at_589_nm_by_polarisation": {"at 27° from b": 1.94, "at 34° from a": 1.95, "at 63° from b": 1.97}, "birefringence_at_long_wavelengths": 0.045, "birefringence_at_589_nm": 0.03, "abbe_number": 12, "onset_of_direct_absorption_at_1_per_μm_eV": 3.2, "onset_above_band_gap_eV": 0.0, "onset_of_direct_absorption_at_10_per_μm_eV": 3.2, "direct_absorption_at_589_nm_per_μm": 0, "efficiency_of_an_ideal_solar_cell_0.5_μm_thick_by_direct_absorption_percent": 1.1}, "ground_state": {"method": "r²SCAN+rVV10", "program": "dft", "energy_above_hull_meV_per_atom": 220, "magnetic_order": "none"}, "notes_on_the_results": {"notes": ["Every transition is moved up by 0.77 eV, which makes the least direct gap 3.20 eV, as in HSE06. That is also its band gap, to within 0.02 eV.", "The transition across r²SCAN+rVV10's least direct gap, at the zone-boundary point k = (0.5, 0, −0.5), is weak: its Kane energy 2|p|²/m is 0.23 eV, as a mean over polarisations. The first transition at that point whose mean Kane energy is 1 eV or more lies 1.67 eV higher. But absorption is strong just above that gap, so the transition across the least direct gap doesn't describe the edge.", "Some polarisation reaches 1 per μm at 3.20 eV, but from 3.34 to 3.77 eV none does, and only at 3.84 eV do they all. The first polarisation lies at 23° from b and the last at 60° from a, 73° apart. In between, the strongest absorption falls back to 0.00 per μm, at 3.43 eV.", "Up to 10 eV, the mean ε₂, smoothed by 0.1 eV, has peaks of 3.5 at 4.5 eV, 5.9 at 6.1 eV and 1.7 at 8.0 eV.", "Sunlight (AM1.5G) offers 1.1 mA/cm² above the band gap of 3.19 eV, of which a film 500 nm thick on a mirror, with no reflection at its front, absorbs 0.4. With only the radiative loss of a perfect absorber with that gap, a film's efficiency would be 1.1%.", "A weaker band lies below the main absorption, and the onset at 1 per μm may be either's.", "If this gap lies between the filled and the empty d levels of Co, HSE06 may overstate it, since in pyrite it sets such levels over 1 eV farther apart than GW does (Zhang and Jiang, 2021, Front. Chem. 9, 747972). The onsets would then be too high, and the index too low.", "The remaining notes are on the crystal's structure and ground state.", "The crystal's relaxation moved far from the starting structure.", "Its volume ends 7% smaller than in the measured structure from which it began. The calculation leaves out thermal and zero-point expansion."]}, "run_times": {"this_property": ["HSE06 single point with band energies (77 atoms, 12 k-points, bands at 7 k-points): 70 s on 32 vCPUs (AMD EPYC).", "r²SCAN+rVV10 single point with independent-particle optics (77 atoms, 3×3×3 k-mesh, 335 bands, k·p interpolation between the k-points): 3.1 min on 16 vCPUs (Intel Xeon).", "r²SCAN+rVV10 single point with independent-particle optics (77 atoms, 3×3×3 k-mesh, 1 k-point for the optics, 115 empty bands): 97 s on 16 vCPUs (AMD EPYC).", "Together these used 1.9 vCPU-hours."]}}